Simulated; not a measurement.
{"formula": "Rb4CdSi2O7", "space_group": "P-1", "property": "orbital make-up of the electronic states", "method": {"name": "r²SCAN, with Löwdin's projections of the states", "program": "our DFT code", "known_error": "In our tests on 61 crystals, our DFT code and VASP agreed within 0.05 eV on a centre and 1 point on a share nine times in ten, but another choice of orbitals often changes a share by 10 to 60% of itself, and typically moves a centre by 0.1 eV, or by 0.3 for an early metal's d and 0.7 for a metal's p."}, "notes": ["Our DFT code projects the states on free atoms' orbitals, made orthogonal by Löwdin's method, and our own script averages over energy, so counts and shares are approximate.", "A shell's centre is the mean energy of the middle 80% of its filled states, over all its element's atoms, and its marks are the means around their 10% and 90% points. Its count includes its share of the bonds, so a formally empty shell has one too.", "What a shell has below the lowest energy that is counted, as in the 2s bands of N, O and F, is left out, so its count can be short.", "In our tests against measurement (in arXiv:1505.05245 and arXiv:2007.11150), r²SCAN put the d states of Zn and Cd 1.6 to 3.2 eV too high.", "Energies are from the valence-band top, and states are counted down to −12 eV, or −17 for Rb 4p and Cd 4d. A shell may have gaps between its marks, so its centre is a mean and needn't be a level. Weight in a distant band can pull a mark far out, and the centre too.", "The shares of the highest filled and the lowest empty state are means over any states that are degenerate with them. Those within 0.3 eV can differ, since a flatter band nearby can outweigh that state.", "These states are calculated without spin–orbit coupling, which would split Rb 4p.", "The remaining notes are on the crystal's structure and ground state.", "The gap in r²SCAN is typically 20 to 30% too narrow, by our tests."], "caution": "Some of these results are doubtful; see the notes after them.", "structure": {"cell": {"a": 6.478, "b": 6.789, "c": 7.095, "alpha": 110.65, "beta": 102.29, "gamma": 104.03}, "sites": [["Rb", "2i", 0.1895, 0.4386, 0.7816], ["Rb", "2i", 0.401, 0.9514, 0.7048], ["Cd", "1a", 0, 0, 0], ["Si", "2i", 0.2909, 0.4321, 0.282], ["O", "1h", 0.5, 0.5, 0.5], ["O", "2i", 0.0567, 0.2842, 0.2981], ["O", "2i", 0.2821, 0.6564, 0.2587], ["O", "2i", 0.3362, 0.2515, 0.0809]], "relaxed_in": "r²SCAN", "starting_structure": "a calculated one from the Open Quantum Materials Database"}, "values": {"filled_shells": {"Rb 4p": {"electrons_per_atom": 6.0, "centre_eV": -9.68, "lower_mark_eV": -10.1, "upper_mark_eV": -9.4}, "Cd 4d": {"electrons_per_atom": 9.9, "centre_eV": -7.34, "lower_mark_eV": -7.5, "upper_mark_eV": -6.3}, "Si 3p": {"electrons_per_atom": 0.9, "centre_eV": -3.9, "lower_mark_eV": -7.9, "upper_mark_eV": -1.7}, "O 2p": {"electrons_per_atom": 5.2, "centre_eV": -2.21, "lower_mark_eV": -5.2, "upper_mark_eV": -0.5}}, "shares_within_0.3_eV_of_the_valence_band_top_percent": {"O 2p": 90, "Cd 4d": 7, "the rest": 2}, "shares_within_0.3_eV_of_the_conduction_band_bottom_percent": {"O 2p": 12, "Cd 4d": 1, "the rest": 87}, "shares_of_the_highest_filled_state_percent": {"O 2p": 91, "Cd 4d": 7, "the rest": 2}, "shares_of_the_lowest_empty_state_percent": {"O 2p": 9, "Cd 4d": 1, "the rest": 90}}, "ground_state": {"method": "r²SCAN", "program": "our DFT code", "energy_above_hull_meV_per_atom": 55, "magnetic_order": "none"}, "notes_on_the_results": {"notes": ["The highest energy at which Rb 4p holds most of the states is −9.33 eV, and the next band begins 1.30 eV above that.", "The rest of the states lies in shells that aren't named, such as most elements' outer s, or in no orbital, as between the atoms. At the conduction-band bottom it is so large that the named shells are a poor description. Most metals' empty p shells aren't projected on, so their neighbours' counts and shares take in part of that weight."]}, "run_times": {"this_property": ["Our DFT code, r²SCAN single point with density of states (14 atoms, 100 k-points, 900-point k-mesh for the density of states): 60 s on 16 vCPUs (Intel Xeon)."]}}